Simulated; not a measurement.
{"formula": "SrPtSn", "space_group": "Pnma", "property": "plasma frequency and Fermi velocity", "method": {"name": "r²SCAN", "program": "The DFT code and BoltzTraP2 26.3.1", "known_error": "In our tests on 28 metals, its plasma frequencies missed the measured ones by 13% in the median and were mostly too high, most of all in the magnets Fe and FeSn, at 1.7 and 2.6 times the measured."}, "notes": ["BoltzTraP2 interpolated the bands from 340 irreducible k-points. The sums over the Fermi surface are at 300 K, without spin–orbit coupling. The plasma frequency is Drude's, unscreened. All electrons are taken to have one mean free path λ, which isn't calculated. Correlations that make electrons heavier are left out."], "caution": "The crystal's structure or ground state is in some doubt; see the notes after the results.", "values": {"plasma_frequency_eV": 3.41, "rms_fermi_velocity_1e5_m_per_s": 5.38, "resistivity_times_mean_free_path_1e-16_ohm_m2": 24.0, "lowest_plasma_frequency_eV": 2.84, "highest_plasma_frequency_eV": 3.85, "resistivity_times_mean_free_path_along_best_axis_1e-16_ohm_m2": 19.7, "resistivity_times_mean_free_path_along_worst_axis_1e-16_ohm_m2": 32.7}, "structure": {"cell": {"a": 7.699, "b": 4.739, "c": 8.023}, "sites": [["Sr", "4c", 0.0201, 0.25, 0.1826], ["Pt", "4c", 0.2999, 0.25, 0.8939], ["Sn", "4c", 0.1626, 0.25, 0.5755]], "relaxed_in": "r²SCAN", "starting_structure": "a measured one from the Crystallography Open Database"}, "ground_state": {"method": "r²SCAN", "program": "dft", "energy_above_hull_meV_per_atom": 0, "magnetic_order": "none"}, "notes_on_the_results": {"notes": ["The plasma frequency is 3.85 eV along b, 3.47 along c and 2.84 along a, with a root mean square of 3.41.", "The resistivity times λ is 19.7 × 10⁻¹⁶ Ω m² along b, 23.0 along c and 32.7 along a, with a harmonic mean of 24.0.", "The remaining notes are on the crystal's structure and ground state.", "Learned potentials relaxed some other structures of this formula and put them higher, and DFT didn't calculate them, so one may still be lower."]}, "run_times": {"this_property": ["r²SCAN single point with band energies, 5 runs (12 atoms, 160 k-points): from 9 s (bands at 54 k-points) to 37 s (bands at 340 k-points) on 16 vCPUs (AMD EPYC), summing to 1.9 min.", "BoltzTraP2, band interpolation and Boltzmann transport, 3 runs (12 atoms, 8 bands): from 4 s (54 irreducible k-points) to 6 s (340 irreducible k-points) on 4 vCPUs (AMD EPYC), summing to 15 s.", "Together these used 32 vCPU-minutes."]}}